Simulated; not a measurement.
{"material": "amorphous ZrO₂", "defect": "interstitial Ti", "method": "These results are calculated by density functional theory, in the hybrid HSE06 unless a key names another functional. The film is modelled by 6 periodic cells, with no surface, which were chosen from 12 for a low energy and a wide gap. First the learned potential PET-MAD-S 1.6 quenched them from the melt at about 70 K/ps, with springs to keep hot anions from pairing. r²SCAN then aged each by keeping whichever of over 100 local disturbances lowered it, and r²SCAN+rVV10 relaxed it to zero stress. Plain r²SCAN then relaxed its atoms once more. Each site is a random hollow of a cell. The film only relaxes about the defect, and isn't melted or annealed with it, so an impurity that was there during growth may be bonded otherwise. The search can move the defect by a bond or more, and to another place at each charge. Our plane-wave PAW DFT code relaxed each charge at fixed volume and spin, first in r²SCAN (500 eV) from distorted starts and from the neighbouring charges' structures, and then in HSE06 (450 eV) from the best of those, at Γ. Spin–orbit coupling and zero-point motion are left out. Charged cells have Kumagai and Oba's correction, and vertical levels that of Gake et al., both in our own code, with the film's dielectric constants from perturbation theory in r²SCAN, at Γ in one to three of its cells.", "known_error": "In our tests, mostly on vacancies, H and main-group guests in oxides and nitrides, a site's thermodynamic level in HSE06 moved by 0.05 eV in VASP at the same structures (root mean square), by 0.2 in a cell four times as large, and by 0.2 with 60% more starts, which moved a mean of six sites by 0.1. Most hardly moved, and a few by 1 eV or more. Those starts moved HSE06's vertical levels by 0.4 eV, and formation energies in both HSE06 and r²SCAN by 0.2, apart from two sites in Si₃N₄. Where we compared them, HSE06's gaps of such cells lay from about 1.5 eV under measured ones (SiO₂ and AlN) to about 1 over (Nb₂O₅), so whether a level near an edge is in a real film's gap isn't settled.", "check_against_measurements": "In HSE06, eleven vertical levels in amorphous oxides were 0.9 eV from measured absorption, photoemission and detrapping energies (root mean square), which misses our bar of 0.6, though an absorption also has the attraction that these leave out. The error in a change was 1.2 eV, against 2.1 for predicting none. HSE06's thermodynamic levels in two silicate glasses failed against redox potentials in melts: under 80% of pairs were in order, and changes were worse than predicting none. A melt compensates each charge and these cells don't, and the errors follow the defect's charge, by about 1 eV for each unit.", "definitions": "A level is the Fermi level at which two relaxed charges are equal in energy, whatever barrier lies between them. A vertical level keeps the atoms of its first charge, and has no attraction between electron and hole. Each method's edges are its own highest filled and lowest empty levels of the same cell with nothing added. They can be tail states, and they and the film's own traps can lie on the miscoordinated atoms that a fast quench leaves. U is the level at which a charge gains an electron less that at which it loses one. It is given only at sites where every carrier is on or beside the defect, and the spin on the Ti changes in both steps with no bond between anions made or broken, so its mean needn't be the difference of the mean levels. A carrier counts as spread if under about half of it lies in a sphere of 15 atoms' volume. So small a cell can't hold a shallow, hydrogen-like state. A state with no unpaired electron is spin-restricted. Each method has its own state of each charge, which is the lowest that it found, except that one with a spread carrier has to be 0.7 eV lower to count, and one with a carrier trapped elsewhere 0.5 eV. Charges that weren't tried can be lower, as the film itself can trap further carriers. A bond is any contact within 0.45 Å of the covalent radii's sum that no third atom bridges at over 80°. Formation energies have the Fermi level at the method's own valence edge, and exchange atoms with ω-Ti. They leave out what the glass itself gained, where undoing the defect shows a gain. If the Ti held all the change, its formal valence would be the charge. An atom's spin or share is that in its Voronoi cell.", "charges_tried": ["+4", "+3", "+2", "+1", "0"], "site": "5 of 6", "place_angstrom": [2.08, 3.06, 2.99], "the_host_cells_atoms_by_number_of_bonds_in_r2scan": {"O": {"2": 2, "3": 42, "4": 27, "5": 1}, "Zr": {"5": 1, "6": 13, "7": 16, "8": 6}}, "structure_before_relaxing_made_from_the_r2scan_host": {"lattice_angstrom": [[11.204, 0.225, 0.148], [0.222, 10.818, -0.21], [0.147, -0.21, 11.094]], "positions_angstrom": {"O1": [10.89, 10.2, 6.5], "O2": [0.36, 4.47, 8.98], "O3": [2.7, 1.7, 4.26], "O4": [1.97, 10.28, 7.81], "O5": [10.08, 2.82, 10.54], "O6": [5.48, 2.83, 4.78], "O7": [5.04, 0.45, 3.21], "O8": [6.17, 8.89, 4.09], "O9": [1.92, 9.09, 10.5], "O10": [4.14, 3.15, 9.76], "O11": [0.84, 1.11, 2.37], "O12": [7.77, 1.85, 2.73], "O13": [2.63, 1.55, 0.39], "O14": [1.19, 3.8, 0.32], "O15": [4.67, 7.08, 9.78], "O16": [3.24, 2.9, 6.46], "O17": [1.28, 7.68, 4.29], "O18": [2.52, 5.21, 7.84], "O19": [7.47, 0.06, 6.06], "O20": [2.7, 5.44, 1.47], "O21": [10.28, 1.81, 4.56], "O22": [6.87, 7.38, 0.7], "O23": [0.3, 4.13, 6.04], "O24": [10.19, 2.56, 7.76], "O25": [10.8, 9.93, 1.43], "O26": [4.38, 7.54, 1.71], "O27": [7.12, 6.85, 3.22], "O28": [11.03, 7.25, 10.78], "O29": [4.79, 0.23, 5.97], "O30": [9.69, 4.94, 4.52], "O31": [9.7, 10.87, 9.05], "O32": [9.7, 5.46, 0.85], "O33": [10.07, 2.91, 2.05], "O34": [9.14, 7.84, 1.9], "O35": [2.51, 10.11, 5.38], "O36": [2.15, 5.13, 4.26], "O37": [9.0, 8.88, 10.55], "O38": [9.23, 0.97, 0.76], "O39": [6.36, 2.26, 7.9], "O40": [8.51, 8.19, 6.68], "O41": [6.8, 10.05, 9.03], "O42": [8.43, 10.26, 3.4], "O43": [9.81, 7.74, 4.38], "O44": [4.18, 0.34, 8.48], "O45": [7.2, 5.64, 5.64], "O46": [0.42, 6.78, 6.59], "O47": [3.89, 7.79, 4.62], "O48": [4.35, 9.53, 10.66], "O49": [1.83, 1.82, 8.64], "O50": [10.95, 10.18, 3.94], "O51": [1.6, 7.66, 1.62], "O52": [2.91, 10.03, 2.82], "O53": [8.48, 4.42, 7.31], "O54": [7.82, 2.66, 5.45], "O55": [4.72, 5.53, 3.45], "O56": [4.66, 5.13, 5.95], "O57": [5.74, 7.42, 6.9], "O58": [7.32, 7.23, 9.29], "O59": [0.99, 1.46, 6.32], "O60": [2.79, 7.69, 7.61], "O61": [0.53, 0.34, 10.2], "O62": [7.14, 1.96, 10.75], "O63": [0.31, 8.46, 8.47], "O64": [6.81, 9.99, 0.74], "O65": [9.6, 6.25, 8.82], "O66": [7.54, 4.67, 2.09], "O67": [2.15, 6.25, 10.26], "O68": [5.98, 4.94, 8.21], "O69": [3.77, 3.03, 2.38], "O70": [11.19, 6.23, 2.79], "O71": [7.97, 4.44, 10.28], "O72": [5.27, 4.54, 0.44], "Zr73": [6.42, 3.89, 6.37], "Zr74": [3.07, 7.94, 0.08], "Zr75": [6.74, 1.24, 4.27], "Zr76": [5.82, 5.89, 1.76], "Zr77": [6.13, 8.51, 10.31], "Zr78": [9.62, 4.12, 9.04], "Zr79": [8.42, 3.24, 0.89], "Zr80": [3.2, 1.03, 2.34], "Zr81": [0.26, 2.06, 0.53], "Zr82": [7.96, 0.06, 10.62], "Zr83": [11.11, 0.8, 8.26], "Zr84": [11.08, 8.49, 2.81], "Zr85": [0.84, 6.49, 8.65], "Zr86": [8.92, 6.85, 10.73], "Zr87": [10.99, 9.47, 10.43], "Zr88": [6.07, 3.49, 9.68], "Zr89": [9.68, 0.8, 2.75], "Zr90": [4.27, 6.28, 7.85], "Zr91": [3.67, 3.69, 4.51], "Zr92": [6.09, 0.3, 7.6], "Zr93": [0.67, 5.75, 0.69], "Zr94": [7.34, 8.83, 2.36], "Zr95": [0.93, 0.61, 4.47], "Zr96": [1.55, 3.49, 7.53], "Zr97": [9.26, 9.5, 5.44], "Zr98": [7.84, 6.55, 7.5], "Zr99": [3.29, 3.73, 0.51], "Zr100": [2.96, 0.88, 6.88], "Zr101": [2.69, -0.08, 9.9], "Zr102": [9.7, 3.31, 5.79], "Zr103": [1.42, 8.63, 6.53], "Zr104": [9.01, 5.92, 2.86], "Zr105": [5.75, 6.85, 4.9], "Zr106": [2.85, 6.77, 3.14], "Zr107": [4.32, 9.78, 4.24], "Zr108": [0.25, 5.83, 4.84], "Ti109": [2.08, 3.06, 2.99]}}, "gap_in_hse06_ev": 5.26, "gap_in_r2scan_ev": 4.09, "levels": [{"charges": "+4/+3", "above_valence_edge_in_hse06_ev": 2.6, "below_conduction_edge_in_hse06_ev": 2.66, "above_valence_edge_in_r2scan_ev": 2.07}, {"charges": "+3/+2", "above_valence_edge_in_hse06_ev": 4.01, "below_conduction_edge_in_hse06_ev": 1.25, "above_valence_edge_in_r2scan_ev": 3.18}, {"charges": "+2/+1", "above_valence_edge_in_hse06_ev": 4.54, "below_conduction_edge_in_hse06_ev": 0.72, "above_valence_edge_in_r2scan_ev": 3.66}, {"charges": "+1/0", "above_valence_edge_in_hse06_ev": 4.67, "below_conduction_edge_in_hse06_ev": 0.59, "above_valence_edge_in_r2scan_ev": 3.82}], "vertical_levels": [{"from_charge": "+4", "to_charge": "+3", "above_valence_edge_in_hse06_ev": 3.7, "below_conduction_edge_in_hse06_ev": 1.56}, {"from_charge": "+3", "to_charge": "+4", "above_valence_edge_in_hse06_ev": 1.49, "below_conduction_edge_in_hse06_ev": 3.77}, {"from_charge": "+2", "to_charge": "+3", "above_valence_edge_in_hse06_ev": 2.88, "below_conduction_edge_in_hse06_ev": 2.38}, {"from_charge": "+1", "to_charge": "+2", "above_valence_edge_in_hse06_ev": 3.69, "below_conduction_edge_in_hse06_ev": 1.57}], "u_by_charge_in_hse06_ev": {"+3": 1.4, "+2": 0.53, "+1": 0.14}, "states_in_hse06": [{"charge": "+4", "unpaired_electrons": 0, "lowest_of_the_charges_tried_at_fermi_levels": "below 2.60 eV", "formation_energy_in_r2scan_ev": -10.92, "correction_included_in_hse06_ev": 1.94, "bonds_of_the_added_Ti": "O at 1.81, O at 1.82, O at 1.86, O at 2.12, O at 2.12, O at 2.61 Å", "unpaired_electrons_tried_in_either_method": [0], "starts": {"HSE06": 1, "r²SCAN": 9}, "largest_force_ev_per_angstrom": 0.008, "relaxed_positions_of_atoms_that_moved_over_0.15_angstrom": {"O2": [0.36, 4.55, 8.83], "O3": [1.74, 2.65, 3.85], "O7": [5.4, 0.17, 3.18], "O8": [6.23, 8.78, 4.21], "O9": [2.07, 9.18, 10.42], "O10": [4.37, 2.34, 10.28], "O11": [0.32, 1.31, 2.4], "O12": [7.9, 1.84, 2.89], "O13": [2.36, 1.45, 0.56], "O15": [4.61, 7.45, 9.71], "O16": [3.15, 2.79, 6.2], "O20": [2.56, 5.27, 1.66], "O21": [10.29, 2.08, 4.56], "O23": [0.25, 4.09, 5.85], "O24": [10.32, 2.67, 7.76], "O30": [9.81, 4.77, 4.34], "O32": [9.64, 5.59, 0.69], "O33": [10.21, 3.53, 2.06], "O36": [2.14, 5.27, 4.37], "O37": [9.14, 8.98, 10.58], "O38": [9.35, 1.21, 0.84], "O42": [8.51, 10.13, 3.49], "O44": [4.19, 0.15, 8.43], "O48": [4.42, 9.93, 11.05], "O49": [1.96, 1.86, 8.52], "O50": [11.07, 10.29, 3.93], "O52": [3.06, 10.68, 2.89], "O53": [8.39, 4.43, 7.46], "O54": [7.75, 2.66, 5.59], "O59": [1.02, 1.31, 6.19], "O62": [7.14, 1.89, 10.92], "O65": [9.45, 6.26, 8.9], "O68": [5.75, 4.82, 8.3], "O69": [3.99, 2.69, 2.3], "O71": [7.87, 4.23, 10.29], "O72": [5.0, 4.73, 0.24], "Zr73": [6.23, 3.87, 6.43], "Zr80": [4.02, 0.7, 1.76], "Zr85": [1.0, 6.5, 8.64], "Zr86": [8.95, 7.01, 10.73], "Zr87": [11.13, 9.45, 10.37], "Zr88": [6.01, 3.34, 9.78], "Zr89": [9.61, 0.66, 2.79], "Zr95": [1.15, 0.58, 4.29], "Zr96": [1.49, 3.49, 7.39], "Zr99": [3.23, 3.57, 0.64], "Zr101": [2.72, 0.09, 9.9], "Zr102": [9.49, 3.47, 6.02], "Zr104": [9.01, 5.87, 2.71], "Zr108": [0.23, 5.98, 4.86], "Ti109": [-0.03, 3.11, 3.44]}}, {"charge": "+3", "unpaired_electrons": 1, "carriers": "on or beside the defect", "lowest_of_the_charges_tried_at_fermi_levels": "above 2.60 eV and below 4.01 eV", "formation_energy_in_r2scan_ev": -8.85, "correction_included_in_hse06_ev": 1.22, "bonds_of_the_added_Ti": "O at 1.90, O at 1.95, O at 1.97, O at 2.21, O at 2.24, O at 2.54 Å", "atoms_with_most_spin": [{"atom": "Ti109", "spin": 0.84}], "unpaired_electrons_tried_in_either_method": [1], "starts": {"HSE06": 1, "r²SCAN": 14}, "largest_force_ev_per_angstrom": 0.06, "relaxed_positions_of_atoms_that_moved_over_0.15_angstrom": {"O2": [0.35, 4.55, 8.82], "O3": [1.87, 2.56, 3.94], "O7": [5.38, 0.18, 3.19], "O8": [6.22, 8.79, 4.2], "O9": [2.06, 9.17, 10.43], "O10": [4.35, 2.43, 10.21], "O11": [0.38, 1.27, 2.37], "O12": [7.88, 1.84, 2.89], "O13": [2.39, 1.46, 0.53], "O15": [4.61, 7.45, 9.71], "O16": [3.19, 2.8, 6.29], "O20": [2.57, 5.28, 1.64], "O21": [10.31, 1.99, 4.56], "O23": [0.3, 4.08, 5.82], "O24": [10.33, 2.66, 7.75], "O30": [9.77, 4.85, 4.39], "O32": [9.64, 5.58, 0.7], "O33": [10.13, 3.49, 2.1], "O37": [9.13, 8.97, 10.57], "O38": [9.34, 1.22, 0.86], "O41": [6.88, 10.15, 9.13], "O42": [8.5, 10.16, 3.5], "O44": [4.19, 0.16, 8.45], "O48": [4.42, 9.92, 11.05], "O52": [3.04, 10.63, 2.89], "O59": [1.04, 1.32, 6.23], "O62": [7.15, 1.91, 10.89], "O65": [9.45, 6.25, 8.88], "O68": [5.79, 4.84, 8.28], "O69": [4.02, 2.68, 2.25], "O71": [7.89, 4.27, 10.27], "O72": [5.02, 4.75, 0.24], "Zr73": [6.27, 3.87, 6.42], "Zr80": [3.99, 0.69, 1.77], "Zr85": [1.01, 6.49, 8.64], "Zr88": [6.03, 3.36, 9.77], "Zr95": [1.13, 0.6, 4.31], "Zr99": [3.25, 3.58, 0.62], "Zr101": [2.71, 0.07, 9.9], "Zr102": [9.55, 3.4, 5.93], "Ti109": [0.08, 3.18, 3.45]}}, {"charge": "+2", "unpaired_electrons": 2, "carriers": "on or beside the defect", "lowest_of_the_charges_tried_at_fermi_levels": "above 4.01 eV and below 4.54 eV", "formation_energy_in_r2scan_ev": -5.67, "correction_included_in_hse06_ev": 0.66, "bonds_of_the_added_Ti": "O at 2.03, O at 2.10, O at 2.10, O at 2.24, O at 2.29, O at 2.52 Å", "atoms_with_most_spin": [{"atom": "Ti109", "spin": 1.49}], "unpaired_electrons_tried_in_either_method": [0, 2], "starts": {"HSE06": 1, "r²SCAN": 16}, "largest_force_ev_per_angstrom": 0.03, "relaxed_positions_of_atoms_that_moved_over_0.15_angstrom": {"O2": [0.35, 4.54, 8.83], "O3": [2.09, 2.48, 3.96], "O7": [5.36, 0.18, 3.2], "O10": [4.26, 2.65, 10.02], "O11": [0.44, 1.23, 2.37], "O13": [2.42, 1.46, 0.47], "O15": [4.61, 7.42, 9.72], "O20": [2.59, 5.27, 1.64], "O23": [0.32, 4.05, 5.83], "O30": [9.78, 4.84, 4.4], "O33": [10.1, 3.32, 2.05], "O36": [2.16, 5.24, 4.36], "O38": [9.3, 1.15, 0.83], "O48": [4.4, 9.88, 11.03], "O52": [3.03, 10.56, 2.86], "O68": [5.85, 4.88, 8.27], "O69": [4.13, 2.63, 2.11], "O72": [5.08, 4.74, 0.27], "Zr80": [3.97, 0.65, 1.76], "Zr85": [1.0, 6.5, 8.64], "Zr95": [1.09, 0.65, 4.31], "Zr99": [3.27, 3.58, 0.58], "Zr102": [9.59, 3.34, 5.9], "Ti109": [0.17, 3.16, 3.48]}}, {"charge": "+1", "unpaired_electrons": 1, "carriers": "on or beside the defect", "lowest_of_the_charges_tried_at_fermi_levels": "above 4.54 eV and below 4.67 eV", "formation_energy_in_r2scan_ev": -2.01, "correction_included_in_hse06_ev": 0.3, "bonds_of_the_added_Ti": "O at 2.12, O at 2.20, O at 2.23, O at 2.23, O at 2.32, O at 2.46 Å", "atoms_with_most_spin": [{"atom": "Ti109", "spin": 1.23}, {"atom": "Zr95", "spin": -0.25, "from_the_added_atom_angstrom": 2.7, "bonds": "O at 2.05, O at 2.12, O at 2.18, O at 2.23, O at 2.23, O at 2.27, O at 2.40, O at 2.78 Å"}], "other_minima": [{"uncorrected_energy_over_this_in_hse06_ev": -0.07, "unpaired_electrons": 3, "carriers": "some trapped elsewhere in the film"}, {"uncorrected_energy_over_this_in_hse06_ev": 0.3, "unpaired_electrons": 1}], "unpaired_electrons_tried_in_either_method": [1, 3], "starts": {"HSE06": 3, "r²SCAN": 21}, "largest_force_ev_per_angstrom": 0.054, "relaxed_positions_of_atoms_that_moved_over_0.15_angstrom": {"O2": [0.35, 4.51, 8.81], "O3": [2.37, 2.08, 4.06], "O10": [4.23, 2.88, 9.89], "O11": [0.66, 1.16, 2.42], "O23": [0.39, 3.97, 5.76], "O30": [9.8, 4.81, 4.4], "O33": [10.16, 3.1, 2.12], "O35": [2.62, 10.08, 5.51], "O38": [9.28, 1.13, 0.8], "O52": [2.79, 10.19, 3.0], "O69": [3.9, 3.06, 2.31], "O72": [5.2, 4.7, 0.31], "Zr95": [0.9, 0.47, 4.53], "Ti109": [0.38, 3.0, 3.65]}}, {"charge": "0", "unpaired_electrons": 2, "carriers": "on or beside the defect", "lowest_of_the_charges_tried_at_fermi_levels": "above 4.67 eV", "formation_energy_in_r2scan_ev": 1.81, "bonds_of_the_added_Ti": "O at 2.14, O at 2.14, O at 2.23, O at 2.28, O at 2.53, O at 2.62 Å", "atoms_with_most_spin": [{"atom": "Ti109", "spin": 1.58}, {"atom": "Zr95", "spin": 0.14, "from_the_added_atom_angstrom": 2.8, "bonds": "O at 2.04, O at 2.07, O at 2.18, O at 2.20, O at 2.20, O at 2.20, O at 2.30, O at 2.84 Å"}], "other_minima": [{"uncorrected_energy_over_this_in_hse06_ev": 0.21, "unpaired_electrons": 2}, {"uncorrected_energy_over_this_in_hse06_ev": 0.25, "unpaired_electrons": 4, "carriers": "some away from the defect"}, {"uncorrected_energy_over_this_in_hse06_ev": 0.36, "unpaired_electrons": 0}], "unpaired_electrons_tried_in_either_method": [0, 2, 4], "starts": {"HSE06": 4, "r²SCAN": 23}, "largest_force_ev_per_angstrom": 0.02, "relaxed_positions_of_atoms_that_moved_over_0.15_angstrom": {"O2": [0.31, 4.54, 8.7], "O3": [2.5, 1.98, 4.15], "O10": [4.21, 2.91, 9.93], "O11": [0.68, 1.07, 2.42], "O12": [7.88, 1.9, 2.83], "O14": [1.22, 3.91, -0.06], "O21": [10.41, 1.96, 4.5], "O23": [0.38, 4.0, 5.76], "O33": [10.23, 3.16, 2.07], "O36": [2.07, 5.02, 4.11], "O38": [9.26, 1.13, 0.81], "O52": [2.8, 10.24, 2.99], "O69": [4.12, 3.03, 2.36], "O72": [5.18, 4.72, 0.34], "Zr80": [3.14, 1.21, 2.36], "Zr81": [0.39, 2.17, 0.52], "Zr95": [0.98, 0.43, 4.5], "Ti109": [0.78, 2.98, 3.38]}}]}